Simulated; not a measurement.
{"formula": "RbLiMg(BH4)4", "space_group": "Aea2", "property": "Bader charges", "method": {"name": "r²SCAN, with Bader's analysis of the density", "program": "our DFT code", "known_error": "In our tests on over 100 crystals, our DFT code's and VASP's mean charges of an element differed by 0.01 e in the median, and by about 0.3 e at most, in perchlorates, where our DFT code's match a calculation with all the electrons."}, "notes": ["Sites are numbered by element in the order of the structure's list, and are given only where an element's atoms differ by 0.05 e or more.", "A Bader charge is not an oxidation state: in a salt it's usually smaller, and in an alloy it also counts how the atoms share the space.", "Our own script averages the atoms' charges, and gives any maximum of the density on a bond between two like atoms of a non-metal or metalloid to those atoms.", "The remaining notes are on the crystal's structure and ground state.", "The gap in r²SCAN is typically 20 to 30% too narrow, by our tests."], "structure": {"cell": {"a": 8.125, "b": 9.374, "c": 12.339}, "sites": [["Rb", "4a", 0, 0, -0.0001], ["Li", "4a", 0, 0, 0.3568], ["Mg", "4a", 0, 0, 0.6415], ["B", "8b", 0.1065, 0.1669, 0.5054], ["B", "8b", 0.2444, 0.4976, 0.2531], ["H", "8b", 0.019, 0.1971, 0.5837], ["H", "8b", 0.0249, 0.1888, 0.4244], ["H", "8b", 0.1309, 0.0822, 0.768], ["H", "8b", 0.137, 0.0679, 0.2258], ["H", "8b", 0.1481, 0.0411, 0.5084], ["H", "8b", 0.2148, 0.4099, 0.1817], ["H", "8b", 0.2281, 0.2402, 0.5085], ["H", "8b", 0.2347, 0.4293, 0.8354]], "relaxed_in": "r²SCAN", "starting_structure": "a calculated one from the Alexandria database"}, "values": {"mean_charges_e": {"Rb": 0.89, "Li": 0.91, "Mg": 1.72, "B": 1.79, "H": -0.67}, "charges_of_unlike_sites_e": {"H1": -0.69, "H2": -0.66, "H3": -0.68, "H4": -0.65, "H5": -0.7, "H6": -0.68, "H7": -0.62, "H8": -0.65}, "mean_basin_volumes_Å3": {"Rb": 27.7, "Li": 3.6, "Mg": 5.5, "B": 3.8, "H": 11.2}}, "ground_state": {"method": "r²SCAN", "program": "our DFT code", "energy_above_hull_meV_per_atom": 0, "magnetic_order": "none"}, "run_times": {"this_property": ["Our DFT code, r²SCAN single point with Bader charges (46 atoms, 105 k-points): 23 s on 16 vCPUs (Intel Xeon)."]}}